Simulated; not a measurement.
{"step": "Ti(CH3)2Cp2* + H* → Ti(CH3)Cp2* + CH4*", "abbreviations": {"Cp": "cyclopentadienyl, C5H5"}, "face": "C49-TiSi₂(021)", "about": "Part of a network of reactions for the thermal atomic layer deposition of TiSi2 on itself. The slab was cut from the crystal at rev-vdW-DF2's lattice (a = 3.537, b = 13.585, c = 3.572 Å), and is 8.6 Å thick, with its lowest 56% of atoms held and Si outermost. In rev-vdW-DF2 it had the lowest surface energy, by only 0.1%, of 34 endings of 9 low-index faces that aren't polar, each in its smallest cell, at chemical potentials midway between those of the film's equilibria with its two neighbouring solids. In rev-vdW-DF2's tests of this slab with Cl, CO and an adatom, a finer k-mesh than the energies' moved an energy of adsorption by up to 0.010 eV (0.7%), a wider cell (where the site was the same) by 0.01 eV (0.8%), and more held layers by 0.04 eV (3.3%), where the percentages are of those energies' mean size. By rev-vdW-DF2's static energies this ending would take up more Si even at the film's Si-poor limit, so a lone fragment here binds to a face that would probably be partly covered. The solid TiSi2 of a cycle's reactions is the usual form, against which this one's static energy is -0.015 eV an atom in rev-vdW-DF2. The film is taken to be this form of the crystal, though it may grow in another, or be amorphous.", "method": "Plane-wave PAW DFT in our DFT code. rev-vdW-DF2 made the structures and vibrations, from starts that learned potentials proposed, and r²SCAN+rVV10, optB88-vdW and RPBE are single points on those structures. optB88-vdW is close kin to rev-vdW-DF2, so their agreement shows little, and RPBE has no dispersion, so it binds large fragments too weakly. A star marks what is adsorbed. Each fragment is alone in its cell on a clean face, where a film that grows is crowded and rough. Energies are electronic, with no zero-point energy unless they say so. The slab is Ti42Si84, with its lowest 70 atoms held, in a cell of 1.90 nm² by 30 Å, with a dipole correction. Its k-mesh is 2×2 shifted for structures and 2×2 shifted for energies, which are extrapolated from a Gaussian smearing of 0.2 eV. Each energy had a search for lower electronic states. rev-vdW-DF2's also tested for a magnet, and the other methods have spin only where it found one. Wavenumbers are with the slab held still, so by the reduced mass the stretch of a bond to one of its atoms is too low, by up to about half where that atom is much the lighter. Reactants and products are each at their lowest found, and apart, from runs that aren't among those timed here. For a metal complex that any cycle doses, a whole silane, H2, O2, O3 and N2O, that is only among the forms in which it lands from the gas. Atoms count as bonded within 1.22 times the sum of their covalent radii plus 0.1 Å, and hollows of different stacking aren't told apart.", "search": "The learned potential PET-MAD began 18 scans and 40 guesses with the bonds half made, and refined the lowest, which it also tried at 24 other places. Another learned potential climbed from 32 copies of the lowest tops. A second search began from a low pose of Ti(CH3)2Cp2* that DFT had relaxed. DFT tried 7 of the lowest paths, and a lower one may exist. Moves between sites and conformers are taken to be faster than the step. One calculator jumped between all these structures, which is the likely cause of any warning on its trajectory's energy.", "known_errors": ["Against 15 barriers of small molecules on Ru, Rh, Ir and NiAl, derived from measurements (three are those of functionals that match molecular beams, one of them RPBE), the mean absolute error was 0.41 eV (46% of the mean size) in rev-vdW-DF2, 0.50 (55%) in r²SCAN+rVV10, 0.35 (39%) in optB88-vdW and 0.16 (18%) in RPBE. On average rev-vdW-DF2 put the 7 from the gas 0.56 eV (77%) too low, the 5 splittings on the surface 0.29 eV (31%) too low and the 3 recombinations 0.28 eV (22%) too high. In rev-vdW-DF2, 29 differences between them of over 0.2 eV (0.87 on average) were 58% off, and 86% had the right sign. So rev-vdW-DF2 missed our pass mark (0.2 eV and 25%, with differences under 50% off and 85% right in sign). RPBE met it. Trends between faces are barely tested. No measured case had a halogen, a precursor or a large ligand, or was on Mo or a silicide.", "In all 26 whole reactions that were checked against tabulated enthalpies (of metal halides, carbonyls and RuO₄), all four methods put the way from the gaseous precursor to the film too far uphill, by a mean 1.6 to 1.9 eV a molecule (47% to 57% of the mean size). Their spread doesn't show this error, and how it's shared among the steps is unknown.", "A random 162 steps were searched again on PET-MAD alone, about three times as hard and from another seed. In rev-vdW-DF2 its top was over 0.1 eV lower (about 14% of a typical barrier) in 24, and that much higher in 11. Only 10 of the lower ones were converged saddles that lead to the products, and those were at most 0.5 eV lower.", "As a test of the program alone, VASP made r²SCAN+rVV10 single points on the same structures for 1099 steps of smaller fragments without spin. Its barriers differed from our DFT code's by a mean 0.004 eV (0.6% of their mean size), and by at most 0.03."], "outcome": "The top is a saddle that was converged on DFT's forces, with a negative curvature along its mode. DFT relaxations from its two sides gave the structures before and after it. Those could stop at 0.05 eV/Å, so either may be a shelf and no true minimum. It's the highest point of a path of several stages, not all of which DFT followed.", "top_above_the_reactants_eV": {"rev-vdW-DF2": 1.4, "r²SCAN+rVV10": 1.56, "optB88-vdW": 1.37, "RPBE": 0.93, "range": "0.63 eV, 48% of their mean size (0.19 eV without RPBE)"}, "reaction_energy_eV": {"rev-vdW-DF2": -0.08, "r²SCAN+rVV10": -0.11, "optB88-vdW": -0.08, "RPBE": -0.5, "range": "0.42 eV, 218% of their mean size (0.03 eV without RPBE)", "signs": "agree"}, "rates": {"about": "By transition-state theory, at kT/h over the highest in free energy of the top and the two sides, with no tunnelling, diffusion or count of equivalent paths. Where two fragments meet, a constant is per site, and is to be multiplied by both coverages. The adsorbate's atoms vibrate harmonically on a rigid slab, with imaginary modes and those under 50 cm⁻¹ raised to that, which understates the entropy of what is loosely bound.", "°C": [200, 300, 400], "forward": {"rev-vdW-DF2_zero_point_change_to_the_top_eV": -0.06, "rev-vdW-DF2_prefactor_over_the_top_at_300_°C_per_s": "5.7e+13", "log10_rate_constant_per_s": {"rev-vdW-DF2": [-0.7, 1.9, 3.8], "r²SCAN+rVV10": [-2.3, 0.6, 2.6], "optB88-vdW": [-0.3, 2.2, 4.0], "RPBE": [4.4, 6.1, 7.3], "range": [6.7, 5.5, 4.7], "range_without_RPBE": [2.0, 1.6, 1.4]}}, "backward": {"rev-vdW-DF2_zero_point_change_to_the_top_eV": -0.11, "rev-vdW-DF2_prefactor_over_the_top_at_300_°C_per_s": "3.6e+10", "log10_rate_constant_per_s": {"rev-vdW-DF2": [-4.0, -1.5, 0.3], "r²SCAN+rVV10": [-6.0, -3.2, -1.1], "optB88-vdW": [-3.7, -1.2, 0.5], "RPBE": [-3.4, -1.0, 0.7], "range": [2.6, 2.2, 1.8], "range_without_RPBE": [2.3, 2.0, 1.6]}}}, "in_rev-vdW-DF2": {"apart": {"Ti(CH3)2Cp2*": "C to 1 Si and 1 Ti; H to 1 Ti", "H*": "H to 1 Si", "Ti(CH3)Cp2*": "C to 1 Si and 1 Ti; H to 1 Ti", "CH4*": "no bond to the slab"}, "along_the_path": {"before": {"eV_against_the_top_on_the_structures_mesh": -0.69, "parting_Ti1–C6_Å": 2.17, "forming_C6–H30_Å": 3.4, "bonded": "H to 1 Si"}, "top": {"eV_against_the_top_on_the_structures_mesh": 0.0, "parting_Ti1–C6_Å": 2.34, "forming_C6–H30_Å": 1.51, "bonded": "H to 1 Si"}, "after": {"eV_against_the_top_on_the_structures_mesh": -0.91, "parting_Ti1–C6_Å": 2.69, "forming_C6–H30_Å": 1.1, "bonded": "no bond to the slab"}}, "at_the_top": {"bonds_to_the_slab_Å": {"H30–Si(s)": [1.77]}, "own_bonds_Å": {"Ti1–C2": 2.17, "Ti1–C6": 2.34, "Ti1–C10": 2.37, "Ti1–C12": 2.37, "C10–C12": 1.43, "Ti1–C14": 2.42, "C12–C14": 1.42, "Ti1–C16": 2.43, "C14–C16": 1.41, "Ti1–C18": 2.4, "C10–C18": 1.42, "C16–C18": 1.42, "Ti1–C20": 2.4, "Ti1–C22": 2.36, "C20–C22": 1.42, "Ti1–C24": 2.38, "C22–C24": 1.42, "Ti1–C26": 2.42, "C24–C26": 1.41, "Ti1–C28": 2.43, "C20–C28": 1.41, "C26–C28": 1.42}, "bader_charge_e": 0.17, "bader_charges_e": {"Ti1": 1.68, "C2": -0.37, "C6": -0.4, "C10": -0.14, "C12": -0.15, "C14": -0.12, "C16": -0.12, "C18": -0.11, "C20": -0.11, "C22": -0.15, "C24": -0.14, "C26": -0.13, "C28": -0.12}, "work_function_eV": {"clean": 4.95, "with_it": 4.03}, "largest_move_of_a_slab_atom_Å": 0.1, "wavenumbers_cm-1": "1095i 19 34 41 47 52 55 63 92 181 194 202 221 229 234 246 254 273 292 309 335 405 412 469 517 534 588 589 596 600 611 687 804 811 814 816 822 828 829 831 832 841 896 905 912 921 944 1006 1010 1011 1016 1028 1052 1057 1060 1061 1064 1124 1133 1134 1251 1253 1317 1332 1364 1368 1371 1373 1399 1401 1432 1433 1436 1437 2923 2950 3001 3014 3090 3109 3124 3132 3135 3136 3144 3148 3153 3161 3165 3178", "structure_Å": "Ti1 0.00 0.00 4.41; C2 1.43 0.95 5.74; H3 1.15 0.86 6.80; H4 2.42 0.48 5.61; H5 1.50 2.02 5.50; C6 1.27 0.58 2.53; H7 0.48 0.12 1.93; H8 2.15 0.01 2.81; H9 1.24 1.65 2.73; C10 -2.18 0.52 5.18; H11 -2.68 -0.13 5.88; C12 -2.24 0.43 3.76; H13 -2.80 -0.31 3.18; C14 -1.49 1.49 3.21; H15 -1.34 1.71 2.16; C16 -0.94 2.23 4.29; H17 -0.28 3.10 4.20; C18 -1.37 1.64 5.50; H19 -1.11 1.98 6.50; C20 0.85 -1.82 5.71; H21 1.36 -1.63 6.65; C22 -0.55 -1.99 5.55; H23 -1.29 -1.99 6.34; C24 -0.80 -2.23 4.17; H25 -1.76 -2.43 3.71; C26 0.44 -2.20 3.49; H27 0.59 -2.33 2.42; C28 1.46 -1.94 4.44; H29 2.52 -1.83 4.23; H30 1.91 0.85 1.19; Si(s) 2.57 1.44 -0.34"}}, "notes": ["Ti(CH3)2Cp2* is taken as it lands from the gas, with no full bond from its Ti to the slab. A form with one may be much lower, and may be the one in which it lands on another face.", "Whatever has over nine atoms other than H is in a wider cell than the rest. Each energy is taken against its own cell's clean slab."], "run_times": ["a search for a fragment's poses with the learned potential PET-MAD (155 atoms): 1,747 s on 16 vCPUs (AMD EPYC).", "a search for a step's saddles with the learned potential PET-MAD, 2 runs (156 atoms): 4,708 to 7,820 s each on 16 vCPUs (AMD EPYC, Intel Xeon).", "rev-vdW-DF2 search for a saddle and its ends in our DFT code, with the learned potential PET-MAD choosing the steps, 3 runs (156 atoms): 3,322 to 14,908 s each on 16 vCPUs (AMD EPYC, Intel Xeon).", "rev-vdW-DF2 relaxation of a slab in our DFT code (126 atoms): 64 s on 16 vCPUs (AMD EPYC).", "rev-vdW-DF2 single point on a slab in our DFT code, with a search for lower electronic states, 3 runs (126 to 156 atoms): 69 to 683 s each on 16 vCPUs (AMD EPYC, Intel Xeon).", "r²SCAN+rVV10 single point on a slab in our DFT code, with a search for lower electronic states, 2 runs (126 to 156 atoms): 154 to 180 s each on 16 vCPUs (AMD EPYC).", "optB88-vdW single point on a slab in our DFT code, with a search for lower electronic states, 2 runs (126 to 156 atoms): 61 to 74 s each on 16 vCPUs (AMD EPYC).", "RPBE single point on a slab in our DFT code, with a search for lower electronic states, 2 runs (126 to 156 atoms): 65 to 111 s each on 16 vCPUs (Intel Xeon).", "searches for saddles and their ends with a learned potential, and not DFT (156 atoms): 25 s on one shared H100.", "rev-vdW-DF2 force constants of an adsorbate by finite differences in our DFT code, 5 runs (156 atoms): 1,109 to 1,564 s each on 16 vCPUs (AMD EPYC, Intel Xeon)."]}